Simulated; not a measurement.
{"formula": "K2Fe2O(BO3)2", "space_group": "P321", "property": "effective masses", "method": {"name": "r²SCAN+U without spin–orbit coupling or phonons, as the bare bands' conductivity masses, averaged over each edge's carriers at 300 K", "program": "The DFT code and BoltzTraP2 26.3.1"}, "notes": ["A carrier's mass is the harmonic mean over directions.", "The distance to the next band is the least at one k-point, among the states within 0.1 eV of the edge.", "A density-of-states mass is that of one band with both spins which would hold as many carriers.", "The moments are held in their order, which a real crystal may have lost at 300 K. Another order, even of nearly the same energy, can halve or double a heavy mass.", "Values are capped at 50 mₑ. A heavier mass is only rough, and the interpolation's noise can make it far too light.", "These masses can depend strongly on the U, and with the same U two codes differed by a quarter in one of our tests. Real carriers in such a crystal may hop as small polarons, which are left out.", "Coordinates of k are in the reciprocal axes of the conventional cell.", "The remaining notes are on the crystal's structure and ground state.", "In our tests on oxides, the gap in r²SCAN with a U missed measured ones by 0.5 eV on average, and was about as often too wide as too narrow.", "r²SCAN+U can choose the wrong magnetic order, or give one to a crystal that really has none."], "caution": "Some of these results are doubtful; see the notes after them.", "structure": {"cell": {"a": 8.771, "c": 8.58}, "sites": [["K", "3e", 0.3491, 0, 0], ["K", "3f", 0.3226, 0, 0.5], ["Fe", "2c", 0, 0, 0.2112], ["Fe", "2d", "1/3", "2/3", 0.3071], ["Fe", "2d", "1/3", "2/3", 0.731], ["B", "6g", 0.001, 0.6658, 0.7583], ["O", "1a", 0, 0, 0], ["O", "2d", "1/3", "2/3", 0.519], ["O", "6g", 0.0703, 0.8394, 0.2804], ["O", "6g", 0.1009, 0.5863, 0.2411], ["O", "6g", 0.1763, 0.7417, 0.7973]], "relaxed_in": "r²SCAN+U (U = 2.5 eV on Fe)", "starting_structure": "a measured one from the Crystallography Open Database"}, "values": {"electron_mass_mₑ": "over 50", "electron_masses_by_direction_mₑ": {"in the ab plane": "over 50", "along c": "over 50"}, "electron_density_of_states_mass_mₑ": 28, "effective_density_of_conduction_states_at_300_K_per_cm3": 3.8e+21, "conduction_bottom_at": "near k = (0.19, 0.24, 0.47)", "distance_to_the_next_conduction_band_of_its_spin_eV": 0.0, "distance_to_the_conduction_bottom_of_the_other_spin_eV": 0.01, "hole_mass_mₑ": 12, "hole_masses_by_direction_mₑ": {"in the ab plane": 8.4, "along c": "over 50"}, "hole_density_of_states_mass_mₑ": 8.9, "effective_density_of_valence_states_at_300_K_per_cm3": 6.6e+20, "valence_top_at": "Γ", "distance_to_the_next_valence_band_of_its_spin_eV": 0.0, "distance_to_the_valence_top_of_the_other_spin_eV": 0.03}, "ground_state": {"method": "r²SCAN+U", "program": "dft", "energy_above_hull_meV_per_atom": 18, "magnetic_order": "ferrimagnetic"}, "notes_on_the_results": {"notes": ["The conduction band comes within 0.02 eV of its bottom at Γ too.", "Electrons, whose edge lies at a point near k = (0.19, 0.24, 0.47): 97 mₑ in the ab plane and 240 along c, with a harmonic mean of 120. Their band comes within 0.02 eV of that edge at Γ, where the gap counts as direct. Their density-of-states mass, that of one band with both spins which would hold as many carriers as all their valleys do, is 28.3 mₑ. At the edge's own wavevector, the next band of its spin lies 0.03 eV higher. Among the states within 0.1 eV of the edge, that vertical distance falls to zero. The other spin's edge lies about 0.01 eV higher.", "Holes, whose edge lies at Γ: 8.41 mₑ in the ab plane and 93 along c, with a harmonic mean of 12.1. Their density-of-states mass, that of one band with both spins which would hold as many carriers as all their valleys do, is 8.88 mₑ. Two bands of one spin meet at the edge, to within 5 meV. The other spin's edge lies about 0.03 eV lower.", "The remaining notes are on the crystal's structure and ground state.", "Its opposed Fe moments are equal, as in an antiferromagnet, and it counts as ferrimagnetic only because no symmetry relates their sites."], "on_the_method": {"known_error": "We have no test on magnets or on bands as narrow as its electrons' and holes', whose masses depend strongly on the functional and the U, and whose real carriers often hop as small polarons."}}, "run_times": {"this_property": ["r²SCAN+U single point with band energies, 5 runs (39 atoms, 150 k-points, spin-polarised): from 58 s (bands at 2 k-points) to 5.8 min (bands at 320 k-points) on 16 vCPUs (AMD EPYC), summing to 17 min.", "BoltzTraP2, band interpolation and Boltzmann transport (39 atoms, 34 bands, 167 irreducible k-points): 10 s on 4 vCPUs (AMD EPYC).", "Together these used 4.6 vCPU-hours."]}}